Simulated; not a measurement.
{"formula": "CaPtBi", "space_group": "F-43m", "property": "plasma frequency and Fermi velocity", "method": {"name": "r²SCAN+rVV10", "program": "The DFT code and BoltzTraP2 26.3.1", "known_error": "In our tests on 28 metals, its plasma frequencies missed the measured ones by 13% in the median and were mostly too high, most of all in the magnets Fe and FeSn, at 1.7 and 2.6 times the measured."}, "notes": ["BoltzTraP2 interpolated the bands from 220 irreducible k-points. The sums over the Fermi surface are at 300 K, without spin–orbit coupling. The plasma frequency is Drude's, unscreened. All electrons are taken to have one mean free path λ, which isn't calculated. Correlations that make electrons heavier are left out."], "caution": "The crystal's structure or ground state is in some doubt; see the notes after the results.", "structure": {"cell": {"a": 6.719}, "sites": [["Ca", "4a", 0, 0, 0], ["Pt", "4c", 0.25, 0.25, 0.25], ["Bi", "4b", 0.5, 0.5, 0.5]], "relaxed_in": "r²SCAN+rVV10", "starting_structure": "a calculated one, made by putting other elements into a structure from the Materials Project or the Crystallography Open Database and relaxing it with the learned potential PET-OMat"}, "values": {"plasma_frequency_eV": 4.62, "rms_fermi_velocity_1e5_m_per_s": 5.74, "resistivity_times_mean_free_path_1e-16_ohm_m2": 14.1}, "ground_state": {"method": "r²SCAN+rVV10", "program": "dft", "energy_above_hull_meV_per_atom": 47, "magnetic_order": "none"}, "notes_on_the_results": {"notes": ["On their own k-mesh, these sums have 0.63 states per eV and atom at the Fermi level.", "The remaining notes are on the crystal's structure and ground state.", "The crystal lies 47 meV per atom above another structure of this formula, one built by analogy with a form of CaPdBi, in space group Pnma."]}, "run_times": {"this_property": ["r²SCAN+rVV10 single point with band energies, 5 runs (3 atoms, 8×8×8 k-mesh): from 8 s (bands at 45 k-points) to 17 s (bands at 320 k-points) on 4 vCPUs, summing to 59 s.", "BoltzTraP2, band interpolation and Boltzmann transport, 3 runs (3 atoms, 3 bands): from 7 s (45 irreducible k-points) to 9 s (104 irreducible k-points) on 4 vCPUs (AMD EPYC), summing to 23 s.", "Together these used 5.5 vCPU-minutes."]}}